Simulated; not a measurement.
{"property": "core-level binding energies and their shifts (XPS)", "surface": "bare TiN(100)", "species": "BH3 (borane), adsorbed whole. Its B is bonded to 1 N and 2 Ti of the surface; 2 of its H are each bonded to 1 Ti of the surface.", "structure_from": "r²SCAN+rVV10 in our DFT code relaxed it, after a search with a learned potential. It's the lowest structure found in which the adsorbate stays whole, and its reactions, which may lead lower, weren't searched for. In that functional it lies at -2.53 eV from the clean slab and the free adsorbate.", "series": ["Core levels after adsorption of compounds of B on bare TiN(100), changing the ligands", "Core levels after adsorption of the compounds MH3 on bare TiN(100), changing the central atom M", "Core levels after adsorption of BH3 on the metals, nitrides and oxides that meet in selective deposition, changing the surface"], "slab": "The slab was cut from the bulk crystal, with 4 atomic layers. The lowest 2 are held at the bulk's places. Here its cell has 52 Ti, 52 N, B and 3 H in all, on 1.16 nm², which makes 0.86 of the added species per nm².", "definition": "A binding energy is the energy that takes one electron out of that atom's core shell, with the other electrons relaxed and the nuclei held, as in the main line of an X-ray photoelectron spectrum (XPS). It counts from the Fermi level. For a shift from a gas, the clean face's work function is added. A shift is this line less the other, so that a positive one is a higher binding energy. Its initial-state part is the change in the depth of the shell's Kohn–Sham level without a hole, and its final-state part is the rest, which is negative where the hole is better screened. Satellites, multiplets and vibrations are left out.", "method": "Plane-wave PAW DFT in VASP 6.6.1, in r²SCAN, RPBE and PBEsol, all on that one structure, with a cutoff of 450 eV, real-space projectors, Gaussian smearing of 0.15 eV, a Γ-centred 3×3 mesh, and the Coulomb kernel cut off across the vacuum. The PAW files are Ti_sv, N_GW, B and H. Each energy is the difference of two self-consistent total energies, with and without the hole (ΔSCF). The hole is spherical and has no spin, and the rest of the core is frozen. The runs have no spin. The electron goes to the Fermi level. Our own classical correction, for a charge and its mirror image with the calculated dipole, takes out the repulsion of the hole's periodic images. Charges are Bader's, from critic2, and count the hole's own. They're only a rough guide to a shift, since a hole makes its atom's basin swell, and the border between two atoms of one element moves easily. So a species' gain of Bader electrons overstates what the hole draws from the slab, most of all where its atom is bonded to the surface. A bond here is a distance within about 0.4 Å of the sum of two covalent radii.", "scale": "The calculation gives only differences, so each functional is made to match one measured line of each element, which no shift depends on: B 1s at 199.98 eV in BCl3 gas (as given by Beach, 1985); Ti 2p3/2 at 453.8 eV from the Fermi level in titanium (as given by the X-Ray Data Booklet); N 1s at 405.52 eV in NH3 gas (as given by Jana and Herbert, 2023).", "known_errors": "Our lab check was on faces of metals, clean and with atoms or small molecules. r²SCAN missed 19 measured shifts of the substrate's own top atoms by 0.07 eV on average, or 20% of their mean size (RPBE by 0.06 eV and PBEsol by 0.06 eV), and by 0.1 at most, and had the right sign in 15 of the 15 of 0.2 eV or more. It missed 34 binding energies by 0.20 eV on average, or 0.05% (RPBE by 0.26 eV and PBEsol by 0.27 eV), and by 0.7 at most. In a change of those from one species or surface to another it missed by 0.29 eV, or 23% of the changes' mean size. That met our own marks. It had no case like this one, with such a species on this sort of substrate, so these values' errors may be larger. The scale of Ti is set in a metallic crystal, and carries over to other materials less well. On such scales r²SCAN's binding energies of gases were off from measurements by -0.1 to +0.1 eV for Sn, -1.2 to -0.3 eV for Ti, -1.1 to -0.3 eV for Cr, +0.3 to +0.4 eV for Fe and +0.2 to +0.9 eV for Co (at most 0.3%), and no other element was tested. A distance between such a line and another element's has that error too, and shifts between like compounds should be surer. On the molecules by which we chose the PAW files, r²SCAN's shifts differed on average from those of all-electron PySCF, whose whole core relaxes, by 0.10 eV for B (3%; 5 molecules; 0.12 eV in the final-state part alone), 0.09 eV for Ti (3%; 3 molecules; 0.10 eV in the final-state part alone) and 0.04 eV for N (1%; 8 molecules; 0.02 eV in the final-state part alone). In tests on Al, Cu or Ru, a line moved by 0.02 eV on average and 0.07 at most with the holes twice as far apart, at the same coverage (6 holes, in PBEsol); by 0.01 eV on average and 0.02 at most with a finer k-mesh (6 holes, in PBEsol); by 0.04 eV on average and 0.14 at most with a cutoff of 600 eV and exact projectors (6 holes, in r²SCAN). At the top of a tall species the holes' distance moved one by 0.11 eV. No thicker slab of a metal was tested. No shift of a surface species from a free molecule was checked against measurements, and such a one also has the error of the face's vacuum level. The lines are for this coverage, and include the field of the species in the other cells. In three PBEsol tests outside metals, a quarter of the coverage moved a line by 0.14 to 0.37 eV, or 14 to 27% of the species' change to the vacuum level. A line also depends on its structure: bonds 0.02 Å shorter moved one molecule's Hf 4f by 0.22 eV.", "substrate": {"about": "Its own lines are of a hole in a supercell of 128 atoms of the bulk crystal, at the slab's calculated lattice. The scales' crystals have lattices of their own, so even a pure metal's line can differ a little from the one that sets its scale.", "binding_energy_eV": {"Ti 2p3/2": {"r²SCAN": 454.73, "RPBE": 454.75, "PBEsol": 454.76}, "N 1s": {"r²SCAN": 397.22, "RPBE": 397.22, "PBEsol": 397.43}}, "clean_face's_work_function_eV": {"r²SCAN": 2.71, "RPBE": 2.63, "PBEsol": 2.91}, "work_function_with_the_species_in_r²SCAN_eV": 3.07}, "lines": [{"line": "B 1s", "atom": "B1", "which_is": "B in BH3, bonded to 3 H, and to N and 2 Ti of the surface", "atoms_like_it_with_itself": 1, "bond_lengths_ang": {"H": [1.22, 1.27, 1.27], "surface N": [1.54], "surface Ti": [2.51, 2.51]}, "height_over_the_clean_face's_outermost_heavy_atom_ang": 1.5, "binding_energy_eV": {"r²SCAN": 190.03, "RPBE": 190.28, "PBEsol": 190.12}, "shifts": [{"from": "free BH3's B bonded to 3 H", "eV": {"r²SCAN": -5.1, "RPBE": -5.32, "PBEsol": -5.17}, "initial-state_part_in_r²SCAN_eV": -0.98, "final-state_part_in_r²SCAN_eV": -4.12}], "in_r²SCAN": {"bader_charge_without_and_with_the_hole_e": [1.84, 0.22], "species'_gain_of_bader_electrons_with_the_hole": 0.89, "correction_for_the_hole's_images_already_included_eV": -0.02}}, {"line": "Ti 2p3/2", "atom": "Ti2", "which_is": "surface Ti bonded to H and 5 N, and to B of the species", "atoms_like_it_with_itself": 2, "bond_lengths_ang": {"H": [2.02], "N": [2.04, 2.05, 2.12, 2.14, 2.18], "species B": [2.51]}, "height_over_the_clean_face's_outermost_heavy_atom_ang": -0.1, "binding_energy_eV": {"r²SCAN": 454.83, "RPBE": 454.83, "PBEsol": 454.82}, "shifts": [{"from": "the substrate's own line", "eV": {"r²SCAN": 0.1, "RPBE": 0.07, "PBEsol": 0.06}, "initial-state_part_in_r²SCAN_eV": 0.18, "final-state_part_in_r²SCAN_eV": -0.08}], "in_r²SCAN": {"bader_charge_without_and_with_the_hole_e": [1.82, 1.45], "correction_for_the_hole's_images_already_included_eV": 0.0}}, {"line": "N 1s", "atom": "N3", "which_is": "surface N bonded to 5 Ti, and to B of the species", "atoms_like_it_with_itself": 1, "bond_lengths_ang": {"Ti": [2.15, 2.18, 2.18, 2.2, 2.2], "species B": [1.54]}, "height_over_the_clean_face's_outermost_heavy_atom_ang": 0.0, "binding_energy_eV": {"r²SCAN": 397.48, "RPBE": 397.46, "PBEsol": 397.66}, "shifts": [{"from": "the substrate's own line", "eV": {"r²SCAN": 0.26, "RPBE": 0.24, "PBEsol": 0.23}, "initial-state_part_in_r²SCAN_eV": 0.03, "final-state_part_in_r²SCAN_eV": 0.23}], "in_r²SCAN": {"bader_charge_without_and_with_the_hole_e": [-1.95, -1.59], "correction_for_the_hole's_images_already_included_eV": 0.0}}], "agreement_of_the_functionals": {"shifts_whose_sign_they_agree_on": 2, "shifts_whose_sign_they_disagree_on": 0, "other_shifts_within_0.1_eV_of_zero_in_one_or_more": 1, "their_mean_span": "0.10 eV, or 5% of the shifts' mean size"}, "clean_face's_top_atoms'_binding_energies_in_r²SCAN_eV": ["N bonded to 5 Ti, 0.0 Å deep: 396.83", "Ti bonded to 5 N, 0.2 Å deep: 454.80", "N bonded to 6 Ti, 2.2 Å deep: 397.44", "Ti bonded to 6 N, 2.2 Å deep: 454.55"], "structure": {"about": "In Å, with z along the outward normal. The atoms with lines are numbered, and the rest of the species and the slab's nearest atoms follow.", "cell_ang": [[10.77, 0.0, 0.0], [0.0, 10.77, 0.0], [0.0, 0.0, 19.0]], "atoms": ["B1 0.00 0.00 0.00", "Ti2 -1.93 -0.10 -1.60", "N3 0.21 0.31 -1.49", "H 0.53 0.79 0.76", "H -1.23 -0.04 0.30", "H 0.43 -1.16 0.30", "Ti 0.64 -1.83 -1.60", "N -1.86 -0.10 -3.64", "N -3.94 -0.52 -1.48", "N -2.27 1.99 -1.50", "N -1.46 -2.19 -1.54", "Ti 0.21 0.31 -3.65", "Ti -0.21 2.47 -1.65", "Ti 2.36 0.74 -1.65", "Ti -3.92 -0.51 -3.66", "N 2.71 -1.34 -1.50", "Ti -2.27 1.96 -3.65", "Ti -1.44 -2.16 -3.64", "Ti -3.51 -2.59 -1.65", "Ti -4.36 1.56 -1.65", "N 1.87 2.80 -1.50", "N -0.20 2.38 -3.64", "N 0.62 -1.76 -3.63", "N 2.28 0.73 -3.64", "N 1.05 -3.83 -1.48", "N -4.35 1.56 -3.64", "N -3.51 -2.58 -3.64"]}, "run_times": ["the ground state of a slab in VASP, in PBEsol and then RPBE and then r²SCAN (108 atoms): 2,055 s on 16 vCPUs (Intel Xeon).", "a core hole of a slab in VASP, in PBEsol and then RPBE and then r²SCAN, 3 runs (108 atoms): 2,159 to 4,011 s each on 16 vCPUs (AMD EPYC, Intel Xeon)."]}